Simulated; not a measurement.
{"formula": "Bi2ZnB2O7", "space_group": "Pba2", "property": "the electronic and static permittivities, Born charges and optical vibrations at Γ", "method": {"name": "the dielectric response, starting from the crystal as relaxed in PBE0", "program": "our DFT code", "run_in": "PBE0", "by_quantity": ["birefringence: PBE0, of the electrons alone, at long wavelengths; in size", "refractive index: PBE0, of the electrons alone, at long wavelengths"], "in_general": "Perturbation theory gives the electronic permittivity and, except in most magnets, the Born charges. Where it can't take the ground state's functional, another stands in. Harmonic vibrations give the ions' part. Against measurements, r²SCAN's electronic permittivity was typically 5% off (HSE06's 2%), at worst 31% high or 66% low, and the top frequency 3%. Across 120 crystals, r²SCAN's static permittivity was typically 4% off below 20, and 21% above. Our DFT code gives the electrons' response and force constants. A repeat uses VASP. Our own scripts take slopes where runs give only forces or Berry phases, impose symmetry and sum rules, find the modes, and apply Gonze and Lee's formulas.", "caveats": ["Our DFT code calculated the response to a field and the vibrations at Γ by perturbation theory in PBE0, for the relaxed crystal. The force constants come from a coarser k-mesh than usual, and are corrected by the change that r²SCAN shows between the two. The field's k-mesh was a little too coarse. So the response is corrected by two thirds of the change that r²SCAN shows from that mesh to a converged one, since HSE06's electronic permittivity changed by about that share in our tests."]}, "values": {"electronic_permittivity": 4.01, "static_permittivity": 20.7, "refractive_index": 2.002, "birefringence": 0.067, "lowest_optical_vibration_at_Γ_in_cm⁻¹": 49, "highest_vibration_at_Γ_without_the_longitudinal_shift_in_cm⁻¹": 1397, "highest_vibration_at_Γ_with_the_longitudinal_shift_in_cm⁻¹": 1438}, "structure": {"cell": {"a": 10.847, "b": 11.05, "c": 4.896}, "sites": [["Bi", "4c", 0.0175, 0.1891, 0.002], ["Bi", "4c", 0.1808, 0.5355, 0], ["Zn", "4c", 0.242, 0.2614, 0.5105], ["B", "4c", 0.0148, 0.6267, 0.4562], ["B", "4c", 0.1157, 0.9813, 0.4956], ["O", "2a", 0, 0, 0.6187], ["O", "2b", 0, 0.5, 0.3679], ["O", "4c", 0.0217, 0.6423, 0.7515], ["O", "4c", 0.0863, 0.2995, 0.3312], ["O", "4c", 0.1298, 0.6717, 0.3143], ["O", "4c", 0.1357, 0.0261, 0.2429], ["O", "4c", 0.1972, 0.9168, 0.6434], ["O", "4c", 0.2002, 0.1761, 0.8443]], "relaxed_in": "PBE0", "starting_structure": "a measured one from the Crystallography Open Database"}, "notes_on_the_results": {"notes": ["Our DFT code calculated the response to a field and the vibrations at Γ by perturbation theory in PBE0, for the relaxed crystal. The force constants come from a coarser k-mesh than usual, and are corrected by the change that r²SCAN shows between the two. The field's k-mesh was a little too coarse. So the response is corrected by two thirds of the change that r²SCAN shows from that mesh to a converged one, since HSE06's electronic permittivity changed by about that share in our tests. Uncorrected, its mean is 3.94.", "Electronic permittivity ε∞, with the ions held: 4.14 along a, 3.87 along b and 4.01 along c, with a mean of 4.01. Well below the gap and above the vibrations, the mean gives a refractive index of 2.002, and the birefringence is 0.067.", "Born charges in e, as means over directions, with their range over an element's sites: Bi +4.05 to +4.32, Zn +2.25, B +2.34 to +2.68, O −2.41 to −2.09.", "Static permittivity, with the ions free and the cell held: 33.4 along a, 15.4 along b and 13.2 along c, with a mean of 20.7. Of the 16.7 that the ions add to the mean, 4.70 comes from the vibration at 49 cm⁻¹ (kinetic energy 86% Bi) and 1.58 from that at 99 cm⁻¹ (40% Bi, 38% O and 17% Zn). The polar vibrations' mean frequency, weighted by what each adds and taken over inverse squares, is 79 cm⁻¹.", "Optical vibrations at Γ, without the longitudinal shift, run from 49 to 1397 cm⁻¹, and number 141. The lowest one's kinetic energy is 86% Bi, and the highest one's 74% B and 26% O. With the field that a long polar wave brings, the highest frequency in any direction is 1438 cm⁻¹."]}, "run_times": {"this_calculation": ["Our DFT code, PBE0 DFPT Γ-point phonons with their ground state (48 atoms, 8 k-points): 1.9 h on 32 vCPUs (Intel Xeon).", "Our DFT code, r²SCAN DFPT Γ-point phonons with their ground state, 2 runs (48 atoms): 17 min (8 k-points) and 75 min (16 k-points) on 16 vCPUs.", "Our DFT code, PBE0 single point (48 atoms, 4 k-points): 78 s on 16 vCPUs (AMD EPYC).", "Our DFT code, PBE0 DFPT permittivity and Born charges with their ground state (48 atoms, 4 k-points): 7.2 min on 16 vCPUs (AMD EPYC).", "Our DFT code, r²SCAN DFPT permittivity and Born charges with their ground state, 2 runs (48 atoms): 90 s (4 k-points) and 4.9 min (16 k-points, 128-point k-mesh for the field's response in a reduced basis) on 16 vCPUs (AMD EPYC).", "Together these used 91 vCPU-hours."]}}